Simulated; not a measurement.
{"formula": "CrZrTe4", "space_group": "P2/m", "property": "one free layer's structure and bands, and the energy to peel it off the crystal", "method": {"name": "r²SCAN+rVV10", "program": "dft", "known_error": "Layers with moments or a Hubbard U are all but untested against measurement, and in our tests of r²SCAN+rVV10 on others its exfoliation energies lay within the wide scatter of measurements for three crystals and 35% under the one measurement for a fourth, and of gapless layers only graphene has been compared, whose work function it put 0.3 eV too low."}, "notes": ["Energies are for each Å² that the layer has in the crystal.", "The layer's values leave out spin–orbit coupling.", "The free layer keeps the order of spins that it has within the crystal, and no other was tried.", "r²SCAN can give a metal moments that the real one lacks, so the layer's may be false, and so may the bands that it has with them.", "The shortest contact between the crystal's layers is Te–Te.", "The layer was relaxed with about 14 Å of vacuum between its images, keeping its symmetry, and wasn't tested for distortions or unstable vibrations. Its cell is converged to about 0.3% by its stress, with any steps made between relaxations in fixed cells.", "The space group and the ground state are the bulk crystal's, as are the sizes of the errors in the later notes, though their warnings about the method hold for the layer too.", "The remaining notes are on the crystal's structure and ground state.", "r²SCAN+rVV10 can give a metal moments that are too large, or that the real one lacks, and can choose the wrong order."], "caution": "The crystal's structure or ground state is in some doubt; see the notes after the results.", "values": {"exfoliation_energy_meV_per_Å2": 21.1, "exfoliation_energy_meV_per_atom": 92, "layer_band_gap_eV": 0.0, "layer_states_at_fermi_level_per_eV_per_atom": 0.31, "layer_work_function_eV": 5.4, "layer_magnetic_order": "ferromagnetic", "layer_net_moment_μB_per_formula_unit": 2.67, "layer_thickness_between_outermost_nuclei_Å": 3.6, "layer_strain_when_freed_percent": {"least": -2.2, "greatest": -1.3}, "layer_spacing_in_the_crystal_Å": 6.57, "shortest_contact_between_layers_Å": 3.87}, "structure": {"free_layer": {"layer_group_in_its_standard_setting": "p2/m11", "cell": {"a": 3.87, "b": 6.514, "gamma": 90.0}, "columns": ["element", "x", "y", "height_Å", "moment_within_its_sphere_μB"], "atoms": [["Cr", 0.0, 0.0, 0.0, 3.02], ["Zr", 0.5, 0.5, 0.0, 0.01], ["Te", 0.0, 0.3218, -1.801, -0.07], ["Te", 0.5, 0.8527, -1.708, -0.11], ["Te", 0.5, 0.1473, 1.708, -0.11], ["Te", 0.0, 0.6782, 1.801, -0.07]], "relaxed_in": "r²SCAN+rVV10"}, "bulk_crystal": {"cell": {"a": 6.659, "b": 3.919, "c": 6.566, "beta": 90.61}, "sites": [["Cr", "1a", 0, 0, 0], ["Zr", "1e", 0.5, 0.5, 0], ["Te", "2m", 0.3197, 0, 0.7323], ["Te", "2n", 0.1509, 0.5, 0.2501]], "relaxed_in": "r²SCAN+rVV10", "starting_structure": "a calculated one, made by putting other elements into a structure from the Materials Project or the Crystallography Open Database and relaxing it with the learned potential PET-OMat"}}, "ground_state": {"method": "r²SCAN+rVV10", "program": "dft", "energy_above_hull_meV_per_atom": 51, "magnetic_order": "ferromagnetic", "kind_of_order_is_decided_in_this_method": false}, "notes_on_the_results": {"notes": ["The remaining notes are on the crystal's structure and ground state.", "The magnetic order is undecided, since the lowest states are too close to rank with confidence."]}, "run_times": {"this_property": ["r²SCAN+rVV10 single point, 2 runs (6 atoms, spin-polarised): 13 s (126 k-points, cell with vacuum) and 35 s (1,260 k-points) on 16 vCPUs (AMD EPYC).", "r²SCAN+rVV10 relaxation in a fixed cell, 2 runs (6 atoms, 126 k-points, spin-polarised, cell with vacuum, 4 steps): 20 to 31 s each on 16 vCPUs (AMD EPYC).", "r²SCAN+rVV10 relaxation in a fixed cell, 3 runs (6 atoms, 126 k-points, spin-polarised, cell with vacuum): from 33 s (5 steps) to 74 s (4 steps) on 4 vCPUs (Intel Xeon), summing to 2.5 min.", "r²SCAN+rVV10 single point, 2 runs (6 atoms, spin-polarised): 13 s (126 k-points, cell with vacuum) and 42 s (1,260 k-points) on 16 vCPUs (AMD EPYC).", "r²SCAN+rVV10 single point, 7 runs (6 atoms, 1,260 k-points, spin-polarised): 82 s to 5.5 min each on 4 vCPUs, summing to 19 min.", "r²SCAN+rVV10 single point with band energies (6 atoms, 126 k-points, bands at 150 k-points, spin-polarised, cell with vacuum): 21 s on 16 vCPUs (AMD EPYC).", "Together these used 2.2 vCPU-hours."]}}